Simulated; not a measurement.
{"formula": "NiIr2", "space_group": "I4/mmm", "property": "band gap", "method": {"name": "HSE06, without phonons or spin–orbit coupling", "program": "dft", "known_error": "In our tests HSE06 closed several narrow gaps, of up to 0.3 eV, and an optical one of 0.75 eV. A zero can also be false where the real crystal has a lower symmetry."}, "structure": {"cell": {"a": 2.691, "c": 10.809}, "sites": [["Ni", "2a", 0, 0, 0], ["Ir", "4e", 0, 0, 0.3369]], "relaxed_in": "r²SCAN", "starting_structure": "a calculated one from the Alexandria database"}, "values": {"band_gap_eV": 0.0, "band_gap_with_spin_orbit_eV": null}, "ground_state": {"method": "r²SCAN", "program": "dft", "energy_above_hull_meV_per_atom": 55, "band_gap_eV": 0.0, "band_gap_with_spin_orbit_eV": 0.0, "magnetic_order": "none"}, "notes_on_the_results": {"notes": ["HSE06 with spin–orbit coupling wasn't run, since so plain a metal would have no gap with it either.", "The remaining notes are on the crystal's structure and ground state.", "Another structure of this formula, one from Alexandria in space group Immm, lies 47 meV per atom below the crystal."]}, "run_times": {"this_property": ["HSE06 single point with band energies (3 atoms, 512 k-points, bands at 5 k-points): 10 s on 16 vCPUs (AMD EPYC)."]}}